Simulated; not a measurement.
{"film": "amorphous In–Zn oxide (In:Zn = 1:2)", "defect": "one added H", "method": "Plane-wave PAW DFT in VASP 6.6.1, with the potentials In_d, Ga_d_GW, Zn, O and H, at 450 eV, in a periodic amorphous cell of about 72 metal atoms, made self-consistent at the one k-point (¼, ¼, ¼). Each run begins with a rough one in PBEsol, which in a charged cell gives a BRMIX warning, as it starts from neutral atoms. Every run is a single point at a structure that r²SCAN relaxed in our DFT code, in a cell that a learned potential had quenched. A defect's structure is a minimum from a search about one site. It needn't be the lowest there, nor its charge the stable one. The cell has one defect for about 100 O, and a uniform background cancels any charge. Its O are matched to the perfect film's by the least movement, which also names any vacant site, and a distance from the defect is from the nearest of that site and its H. r²SCAN and LAK are meta-GGAs, and HSE06 is a screened hybrid. A quadrupole coupling, as NMR sees it, is C_Q = eQV_zz/h, where V_zz is the largest principal value in size of the electric field gradient at the nucleus, with the atoms at rest and no spin. η is that tensor's asymmetry, from 0 to 1, and near 1 the sign of C_Q means little. Q is 2.85783 for ²H, −25.58 for ¹⁷O, 772 for ¹¹⁵In, 107 for ⁷¹Ga and 122 for ⁶⁷Zn, in mb (Pyykkö, Mol. Phys. 116, 1328, 2018), the last good to 8%. The cores are frozen, so their polarisation is left out. The atoms described are any H, any hydroxyl's O, the nearest metal to any H on metal and, where electrons are trapped, the nearby metal or pair of metals whose spheres gain most s electrons in r²SCAN. Beside an H, those must also match the metals that hold the electrons in our DFT code. If that leaves no O or no metal, the most changed one is added, which is that within 4 Å whose 1s level the defect moves most, up or down. In, Ga and Zn count as bonded to O within 2.65, 2.35 and 2.5 Å, and to H within 2.45, 2.2 and 2.25, and H to O within 1.3.", "film's_making": "The film is modelled by 7 cubic, periodic and stoichiometric cells of 156 atoms, with no surface and no hydrogen of their own. A learned potential cooled each from a melt, at 10 K/ps from 1,900 to 700 K, at no pressure. 1 more of this film's cells was dropped for beginning to crystallise. r²SCAN relaxed the cells to zero pressure, though a cube keeps a shear stress of about 1 GPa, and aged them: it put a vacancy (neutral, and +2) or a proton at each O, or a hydride beside each metal atom, relaxed, undid that and relaxed again, and kept any form that was over 0.04 eV lower with no O–O or metal–metal bond. A wider search can still find lower ones. A sputtered or ALD film isn't made so, and its structure may differ.", "known_errors": "Against PySCF's r²SCAN with all electrons in 11 small molecules, the gradients at In, Ga and Zn were on average 10 to 12% too small with the usual potentials, and 2 to 4% with semicore ones, which free the next s and p shells. With either they were about 4% too small at O, and 3% too large at H. In four cells of amorphous InGaZnO₄, semicore potentials raised In's by 10%, Ga's by 9% and Zn's by 4%. No value here is corrected for that. In five defects' cells with the usual potentials, a cutoff of 600 eV or four k-points moved an element's in r²SCAN by under 1% on average. No larger cell was tried, and no second code has repeated a film.", "lab_check": "Against seven measured couplings of Zn, Ga and O in crystalline oxides and hydroxides, r²SCAN's median miss was 20%, which misses our bar of 15%, LAK's 20% and HSE06's 18%. r²SCAN's were 20 to 26% too small at three Ga, 43% at the one Zn, and up to 17% too large at three O. With semicore potentials, which we tried afterwards, its median miss was 18%. We found none at In or H, or in a film.", "series": "Quadrupole couplings: added H atoms in amorphous In–Zn oxide (In:Zn = 1:2)", "cell": {"name": "cell 5, site 111", "atoms_with_no_defect": "In24 Zn48 O84", "side_Å": 12.48, "film's_density_g/cm³": 6.17}, "charge": "−1", "hydrogen_is": "a hydroxyl", "atoms_within_4_Å_of_the_defect_or_described_below,_by_their_numbers_in_this_cell,_xyz_in_Å": "H 156: 0.00 0.00 0.00; O 113: -0.64 0.76 -0.14; O 136: 1.08 -1.30 0.26; Zn 70: -0.87 1.26 -2.02; O 111: 0.99 0.77 2.28; Zn 56: -2.62 0.35 0.65; In 14: -0.20 2.40 1.37; Zn 41: 1.57 -1.14 2.07; O 141: 0.44 -1.70 -2.41; In 8: 2.26 -1.57 -1.45; In 18: 0.15 -3.18 0.24; O 126: 2.60 0.69 -1.80; O 75: -1.74 -2.70 -0.55; Zn 62: -2.24 -1.47 -2.01; Zn 68: 1.88 2.47 -1.34; O 82: 1.74 2.90 0.55; Zn 50: 2.75 1.48 1.41; O 93: -2.41 2.06 1.59; O 153: -2.81 -1.16 1.84; O 154: -3.37 -0.02 -1.13; O 145: 0.16 -2.70 2.35; O 74: -1.68 -0.04 -3.30; O 129: 0.40 2.70 -2.51; Zn 29: 4.43 -1.37 -0.12", "about_this_form": ["In r²SCAN this form's highest filled level lies over the conduction edge or within 0.3 eV of it, so in a larger cell the band may take its electrons.", "Its H is bonded as at charge +1, and metals nearby trap the two further electrons. Except in Ga-rich films with no In, such forms nearly always lie over their site's form at +1 in HSE06, even with the Fermi level at the conduction edge.", "The film doesn't go back once this defect is undone, so its changes include a lasting rearrangement."], "nuclei": [{"nucleus": "²H of atom 156", "is": "a hydroxyl's H", "neighbours_(and_how_many_O_each_metal_has)": "nearest O at 1.000 and 1.71 Å; its O has Zn at 1.96 Å (4 O), Zn at 2.18 Å (5 O), In at 2.28 Å (6 O)", "C_Q_MHz": {"r²SCAN": 0.194, "LAK": 0.192, "HSE06": 0.194}, "η": {"r²SCAN": 0.03, "LAK": 0.03, "HSE06": 0.03}}, {"nucleus": "¹⁷O of atom 113", "is": "a hydroxyl's O", "neighbours_(and_how_many_O_each_metal_has)": "Zn at 1.96 Å (4 O), Zn at 2.18 Å (5 O), In at 2.28 Å (6 O); H at 1.000 Å", "from_the_defect_Å": 1.0, "in_the_perfect_film": "Zn at 1.97 Å (4 O), In at 2.06 Å (4 O), Zn at 2.13 Å (4 O), In at 2.28 Å (6 O)", "moved_from_there_Å": 0.12, "in_the_perfect_film_in_r²SCAN": {"C_Q_MHz": -3.24, "η": 0.64}, "C_Q_MHz": {"r²SCAN": -4.08, "LAK": -4.31, "HSE06": -4.11}, "η": {"r²SCAN": 0.59, "LAK": 0.52, "HSE06": 0.6}}, {"nucleus": "¹¹⁵In of atom 8", "is": "a metal with a share of the trapped electrons", "neighbours": "O at 2.06, 2.09 and 2.31 Å; nearest metal Zn at 2.56 Å", "from_the_defect_Å": 3.11, "in_the_perfect_film": "O at 2.01, 2.06, 2.06 and 2.08 Å; nearest metal Zn at 2.88 Å", "moved_from_there_Å": 1.85, "s_electrons_gained_in_r²SCAN": 0.18, "in_the_perfect_film_in_r²SCAN": {"C_Q_MHz": 158, "η": 0.82}, "C_Q_MHz": {"r²SCAN": -408, "LAK": -428, "HSE06": -448}, "η": {"r²SCAN": 0.7, "LAK": 0.65, "HSE06": 0.64}}, {"nucleus": "⁶⁷Zn of atom 29", "is": "a metal with a share of the trapped electrons", "neighbours": "O at 1.95, 2.01 and 2.05 Å; nearest metal In at 2.56 Å", "from_the_defect_Å": 4.64, "in_the_perfect_film": "O at 1.96, 1.99, 2.10 and 2.11 Å; nearest metal In at 3.04 Å", "moved_from_there_Å": 0.39, "s_electrons_gained_in_r²SCAN": 0.08, "in_the_perfect_film_in_r²SCAN": {"C_Q_MHz": 22.6, "η": 0.94}, "C_Q_MHz": {"r²SCAN": -20.8, "LAK": -20.5, "HSE06": -21.0}, "η": {"r²SCAN": 0.56, "LAK": 0.51, "HSE06": 0.46}}], "other_atoms_within_4_Å": {"columns": "the atom (and its neighbours), its distance from the defect in Å, C_Q in MHz in the perfect film in r²SCAN, the same here in r²SCAN, LAK and HSE06, and η here in r²SCAN", "rows": ["O 136 (In2Zn, was In2Zn2) 1.71 1.73 1.72 1.55 1.94 0.52", "Zn 70 (4 O) 2.54 13.3 13.6 13.9 13.8 0.27", "O 111 (InZn3) 2.60 4.24 4.35 4.11 4.49 0.20", "Zn 56 (5 O, was 4 O) 2.72 24.8 23.7 24.3 24.3 0.22", "In 14 (6 O) 2.78 -54 -71 -70 -76 0.65", "Zn 41 (4 O) 2.83 -11.7 -24.8 -25.2 -26.1 0.76", "O 141 (InZn2, was InZn3) 2.98 -3.18 -1.50 -1.28 -1.52 0.68", "In 18 (5 O) 3.19 245 181 180 193 0.45", "O 126 (In2Zn2, was In2Zn) 3.24 4.43 -2.63 -2.46 -2.68 0.78", "O 75 (In2Zn2) 3.26 -3.18 -1.98 -1.84 -2.07 0.43", "Zn 62 (4 O, was 5 O) 3.35 -16.2 24.7 25.3 25.0 0.79", "Zn 68 (4 O) 3.38 -17.1 27.8 28.4 28.5 0.53", "O 82 (InZn3) 3.43 2.08 -1.21 -1.16 -1.31 0.46", "Zn 50 (4 O) 3.43 18.4 21.4 21.8 21.8 0.46", "O 93 (InZn3) 3.54 -1.49 -1.65 -1.52 -1.67 0.48", "O 153 (Zn4) 3.55 -1.48 -1.66 -1.52 -1.75 0.52", "O 154 (InZn3) 3.56 3.13 -2.88 -2.79 -3.01 0.92", "O 145 (InZn3) 3.58 0.74 0.93 0.96 0.96 0.88", "O 74 (InZn3) 3.70 -2.66 -2.76 2.64 -2.94 0.95", "O 129 (Zn4) 3.71 -2.11 -1.16 -1.11 -1.16 0.82"]}, "run_times": ["r²SCAN ground state, with core levels and field gradients, in VASP, 2 runs (156 to 157 atoms): 573 to 771 s each on 16 vCPUs (AMD EPYC).", "LAK ground state, with core levels and field gradients, in VASP (157 atoms): 562 s on 16 vCPUs (Intel Xeon).", "HSE06 ground state, with core levels and field gradients, in VASP (157 atoms): 3,070 s on 16 vCPUs (AMD EPYC)."]}